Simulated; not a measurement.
{"formula": "Mg4SiS6", "space_group": "Cc", "property": "large polarons", "method": {"name": "r²SCAN, by Fröhlich's model and Feynman's solution of it, from the band masses, the Born charges and the vibrations at Γ", "program": "dft", "known_error": "In our tests on six simple semiconductors and halides, the electrons' coupling lay within 20% of the value that follows from measurements in five (listed by Devreese, arXiv:cond-mat/0004497) and was half of it in CuCl (whose measured phonon we took from memory), and holes, edges of d or f bands and compounds of Pb, Bi or Po weren't tested."}, "notes": ["Masses are in electron masses, at the polar phonons' energy from each band edge, and α is the Fröhlich coupling. The model leaves out short-range forces, which can trap a carrier whatever its α.", "The remaining notes are on the crystal's structure and ground state.", "The gap in r²SCAN is typically 20 to 30% too narrow, by our tests."], "values": {"electron_frohlich_coupling": 1.83, "electron_polaron_binding_meV": 62, "electron_polaron_mass_m_e": 0.56, "hole_frohlich_coupling": 3.05, "hole_polaron_binding_meV": 107, "hole_polaron_mass_m_e": 2.3, "mean_longitudinal_polar_phonon_meV": 33}, "structure": {"cell": {"a": 12.115, "b": 6.878, "c": 12.183, "beta": 110.7}, "sites": [["Mg", "4a", 0, 0.0857, 0], ["Mg", "4a", 0.1338, 0.3139, 0.3487], ["Mg", "4a", 0.3211, 0.385, 0.6918], ["Mg", "4a", 0.3477, 0.1105, 0.0028], ["Si", "4a", 0.0698, 0.2233, 0.7528], ["S", "4a", 0.1182, 0.472, 0.6771], ["S", "4a", 0.1373, 0.032, 0.206], ["S", "4a", 0.1434, 0.2693, 0.9368], ["S", "4a", 0.3236, 0.2433, 0.5073], ["S", "4a", 0.3843, 0.2693, 0.1959], ["S", "4a", 0.4514, 0.277, 0.8871]], "relaxed_in": "r²SCAN", "starting_structure": "a calculated one from the Alexandria database"}, "ground_state": {"method": "r²SCAN", "program": "dft", "energy_above_hull_meV_per_atom": 44, "magnetic_order": "none"}, "notes_on_the_results": {"notes": ["ε∞ is 4.22 and ε₀ is 9.82, and 1/ε∞ − 1/ε₀, as a mean over directions, is 0.134. The longitudinal polar modes that screen most lie between 9 and 73 meV. One mean stands for them only roughly.", "Electrons, at Γ: the conductivity mass is 0.40, and α uses ⟨√m⟩² = 0.40. Summed over the polar modes, α is 1.83, and with a mean phonon of 33 meV the length √(ħ/2mω) is 17.0 Å. The polaron is bound by 62.3 meV, and its mass is 0.56.", "Holes, at Γ: the conductivity mass is 1.0, and α uses ⟨√m⟩² = 1.1. Summed over the polar modes, α is 3.05, and with a mean phonon of 34 meV the length √(ħ/2mω) is 9.9 Å. The polaron is bound by 107 meV, and its mass is 2.3. With the band's anisotropy, the coupling is taken to add to the polaron's mass as α = 3.74 would in a round band. By direction and band, the masses run from about 0.51 to 3.3 or more, so one mass stands for them only roughly."]}, "run_times": {"this_property": ["r²SCAN DFPT Γ-point phonons, permittivity and Born charges with their ground state (22 atoms, 24 k-points, further k-points of its own for the field's response): 3.6 min on 4 vCPUs (AMD EPYC 9R45).", "r²SCAN single point with band energies (22 atoms, 24 k-points, bands at 105 k-points): 49 s on 16 vCPUs (Intel Xeon).", "Together these used 27 vCPU-minutes."]}}